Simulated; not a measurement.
{"material": "amorphous SiO₂/largely crystalline HfO₂ with an oxide layer of 50% C and 50% Dy", "family": "dipole layers between amorphous silica and largely crystalline hafnia", "design": {"dopant": "Dy", "codopant": "C", "share": 50}, "added_cations_1e14_per_cm2": {"C": 3.63, "Dy": 3.63}, "method": "Learned potentials made this structure. NEP89 quenched the two films, and PET-MAD relaxed them, and then, with every mass set to 25 u, melted the middle of the stack at 5000 K, held it at 3200 K for 4.5 ps, cooled it to 1400 K in 9 ps and then to 100 K, and relaxed it. r²SCAN in our DFT code at 500 eV (PAW, Γ point, dipole correction) then relaxed it for up to 12 steps, towards 0.12 eV/Å. Atoms tagged 0 stayed where the potentials put them, and those tagged 2 moved as one body. The undoped stacks' and crystalline oxides' values were calculated beforehand in our DFT code, with the same PAW files. A threshold shift is the vacuum step of a blank, which is the same stack with a layer of HfO₂, less this stack's. The learned potential is poor for open 4f shells, so it melted Y in place of Dy, and only the DFT relaxation tells the two apart. There Dy is trivalent, with its 4f electrons held in the core, so their levels are left out of the gap. In trials with C alone, no chain of bonds joined the silica to the hafnia in 12 of 16 cells. The shift of such a cell is that of two separate faces with the oxide between them, and not of a bonded gate stack. About half of the carbon was free CO₂.", "check_against_measurements": "This method missed its check: for six elements, differences between mean shifts were 0.32 V off, where 0.25 was allowed and predicting no change gives 0.44. That supports a large change's direction, and not its size. The other quantities are unchecked. No measured shift was compared for C. Measured with Dy alone, in other stacks: about −0.25 V from a 1 nm cap, of which an unknown share reached the interface (Van Elshocht et al., Journal of Vacuum Science and Technology B 27, 209, 2009).", "limits": "There is no silicon channel, gate metal or fixed charge, and the layer was put at the interface by hand. The potentials have no explicit long-range electrostatics. PET-MAD's energies favour large dipoles more than r²SCAN's do, so it probably exaggerates differences between layers. The slab's free faces can set its gap. The melt's height is fixed by an assumed volume for each oxide, which the added thickness mostly repeats.", "note": "This is one small glass. Its step scatters from glass to glass by 0.6 to 1.2 V, depending on the layer, so only the mean of many is a prediction. A state's shares are as our DFT code divides it among the atoms, and another division would give other shares.", "caution": "Some of these results are doubtful; see the notes after them.", "zero_of_the_shifts": "The blank only adds HfO₂ to HfO₂, which should shift nothing, yet its vacuum step lies 0.26 ± 0.05 V from that of the stack with no layer, for an unknown cause. So the zero of these shifts is unsure by about that much, and those from the blank were mostly more negative than the measured ones.", "threshold_shift_of_all_cells_V": {"mean": -0.302, "standard_error": 0.087, "cells": 124, "mean_from_the_stack_with_no_layer": -0.033}, "r2SCAN": {"vacuum_step_hafnia_less_silica_eV": -1.718, "slab_gap_eV": 4.304, "highest_filled_state_shares": {"O": 0.95, "Si": 0.0, "Hf": 0.05, "Dy": 0.0, "C": 0.0}, "lowest_empty_state_shares": {"O": 0.39, "Si": 0.0, "Hf": 0.61, "Dy": 0.0, "C": 0.0}, "threshold_shift_V": -0.123, "largest_force_left_eV_per_angstrom": 0.084, "dopants": {"C": {"effective_coordination_number": 2.48, "oxygen_bond_angstrom": 1.223, "share_of_its_oxygens_on_Si": 0.0, "share_of_its_oxygens_on_Hf": 0.5}, "Dy": {"effective_coordination_number": 4.86, "oxygen_bond_angstrom": 2.214, "share_of_its_oxygens_on_Si": 0.56, "share_of_its_oxygens_on_Hf": 0.5}}, "Si_O_Si_bridges": 42, "oxygens_on_one_Si": 12, "O_O_bonds": 0}, "structure_from_the_learned_potentials": {"cell_angstrom": [10.5, 10.5, 30.0], "elements": "O Si O Si O O Si Si O Si O Si O O O O Si O O O O Si Si O O O Si O O O O O Si O O O O Si O O O O Si O O Si Si Si O O O Si O O Si O O O O O O Si Si O O O O O Si Si Si Si O Hf O O Hf O O O Hf Hf O O O Hf O Hf O Hf O O Hf O O O O Hf O O O O O Hf Hf O O Hf Hf O O Hf Hf O Hf O O Hf O O O O O O O O Hf O Hf O Hf O O O O O O Hf O O O Hf Hf Hf O Dy O Dy O C O O Dy O O C O O O O Dy O O C C O", "tags": "0011100001111100010101111001100101010111011010111111001101100000000000111122222221121211112122221211111121212222222221211112222111221212111121111111111111111111111111", "positions_angstrom": [[10.264, 2.8, 5.495], [2.263, 7.018, 7.039], [5.051, 4.976, 12.139], [1.982, 9.914, 16.23], [5.14, 7.342, 13.196], [3.798, 2.827, 8.284], [10.419, 5.594, 7.534], [8.931, 3.667, 6.003], [3.517, 6.931, 6.036], [6.531, 4.956, 11.389], [6.295, 9.036, 10.75], [3.312, 3.736, 9.524], [8.43, 7.925, 12.962], [7.05, 0.979, 10.214], [2.628, 7.058, 8.619], [5.298, 7.05, 7.86], [6.586, 6.3, 8.452], [3.559, 9.76, 16.807], [7.691, 7.498, 8.517], [9.178, 6.644, 10.696], [1.378, 5.684, 6.856], [9.937, 1.841, 11.305], [4.46, 0.721, 12.193], [9.267, 2.586, 10.038], [0.13, 0.516, 10.816], [4.754, 1.205, 6.342], [3.985, 2.627, 6.68], [4.508, 0.467, 10.581], [0.661, 2.636, 12.014], [5.816, 10.239, 8.313], [1.142, 0.468, 6.125], [5.95, 1.364, 12.581], [9.658, 3.0, 8.565], [4.437, 9.841, 13.005], [2.437, 2.69, 6.131], [2.057, 4.811, 9.772], [10.167, 6.987, 8.311], [8.914, 6.563, 12.294], [4.337, 5.016, 9.392], [9.07, 1.814, 15.526], [7.506, 3.908, 5.217], [1.426, 8.868, 11.05], [5.91, 10.34, 9.919], [3.308, 9.922, 7.435], [8.591, 1.723, 12.254], [5.055, 7.336, 6.272], [0.471, 9.645, 10.03], [9.078, 7.543, 9.364], [10.275, 6.007, 13.02], [6.771, 3.399, 11.094], [9.483, 9.035, 9.766], [4.191, 6.288, 12.518], [1.452, 8.335, 6.531], [1.031, 9.946, 8.531], [3.123, 6.076, 9.749], [3.172, 2.91, 10.895], [5.306, 8.948, 6.049], [3.508, 6.864, 11.111], [6.593, 5.803, 10.016], [5.923, 6.235, 5.407], [10.247, 4.506, 8.717], [1.723, 9.815, 7.11], [6.281, 4.722, 5.978], [6.855, 5.044, 7.468], [4.933, 3.802, 6.05], [8.547, 2.899, 7.386], [9.44, 5.187, 6.313], [0.447, 2.175, 7.98], [0.943, 2.064, 6.41], [4.836, 10.209, 7.007], [2.278, 2.722, 12.254], [7.112, 1.904, 11.529], [1.176, 5.803, 15.983], [0.964, 1.941, 18.115], [0.641, 6.421, 24.72], [0.636, 8.862, 24.781], [9.39, 2.474, 24.358], [2.386, 6.47, 22.761], [4.136, 6.419, 24.718], [2.388, 1.222, 22.777], [2.387, 7.716, 24.35], [4.239, 3.974, 19.451], [4.024, 2.566, 20.909], [9.387, 9.195, 22.968], [0.295, 3.604, 17.493], [5.89, 2.474, 24.359], [4.242, 10.476, 21.081], [5.802, 1.317, 20.592], [1.392, 7.292, 18.769], [2.251, 6.545, 20.548], [5.884, 6.474, 22.76], [2.496, 5.084, 19.034], [0.64, 5.057, 23.243], [2.388, 3.94, 22.961], [7.638, 8.862, 24.783], [0.638, 3.619, 24.777], [10.038, 0.565, 18.786], [9.387, 7.718, 24.351], [7.635, 0.442, 20.994], [9.392, 5.706, 18.857], [0.552, 7.931, 20.888], [8.506, 6.628, 15.945], [3.992, 7.698, 20.305], [9.565, 6.599, 20.716], [4.138, 10.309, 23.259], [0.603, 0.021, 21.166], [9.39, 6.47, 22.764], [0.805, 5.497, 17.875], [7.639, 10.31, 23.261], [5.889, 3.945, 22.964], [7.639, 1.177, 24.736], [2.388, 2.472, 24.359], [0.638, 10.309, 23.26], [9.392, 3.94, 22.959], [7.641, 5.056, 23.24], [0.641, 1.175, 24.736], [4.136, 8.861, 24.779], [9.508, 1.334, 20.62], [4.139, 1.175, 24.734], [8.796, 2.962, 19.851], [4.132, 5.309, 21.112], [2.948, 2.369, 18.588], [7.14, 3.918, 17.202], [5.889, 9.199, 22.971], [7.641, 3.619, 24.774], [5.888, 1.226, 22.777], [5.887, 7.717, 24.35], [2.274, 10.308, 19.242], [0.55, 9.248, 19.202], [5.806, 5.546, 19.129], [4.138, 5.056, 23.242], [2.387, 9.195, 22.968], [7.685, 5.385, 21.043], [9.389, 1.221, 22.778], [6.515, 8.444, 19.153], [7.636, 6.422, 24.714], [2.343, 3.805, 13.436], [2.478, 1.255, 20.699], [0.606, 5.351, 21.118], [5.292, 0.716, 18.691], [4.137, 3.618, 24.775], [7.682, 4.381, 19.203], [1.243, 5.326, 14.092], [5.721, 6.716, 20.671], [7.677, 5.467, 12.414], [4.121, 1.477, 16.928], [0.866, 9.284, 17.202], [4.258, 9.346, 18.887], [3.068, 1.383, 12.759], [7.675, 8.386, 19.702], [6.015, 2.419, 15.975], [4.896, 3.66, 17.384], [6.52, 8.867, 12.838], [0.892, 2.357, 20.165], [1.847, 9.441, 14.712], [7.762, 7.47, 15.69], [6.986, 8.313, 15.473], [7.669, 7.905, 20.918], [10.032, 3.72, 14.638], [6.161, 3.116, 19.784], [2.545, 8.728, 12.865], [8.8, 8.572, 19.15], [2.801, 6.423, 13.431], [6.062, 3.346, 16.832], [9.548, 2.764, 15.09], [1.876, 1.1, 16.428]]}, "structure_after_r2SCAN": {"cell_angstrom": [10.5, 10.5, 30.0], "elements": "O Si O Si O O Si Si O Si O Si O O O O Si O O O O Si Si O O O Si O O O O O Si O O O O Si O O O O Si O O Si Si Si O O O Si O O Si O O O O O O Si Si O O O O O Si Si Si Si O Hf O O Hf O O O Hf Hf O O O Hf O Hf O Hf O O Hf O O O O Hf O O O O O Hf Hf O O Hf Hf O O Hf Hf O Hf O O Hf O O O O O O O O Hf O Hf O Hf O O O O O O Hf O O O Hf Hf Hf O Dy O Dy O C O O Dy O O C O O O O Dy O O C C O", "tags": "0011100001111100010101111001100101010111011010111111001101100000000000111122222221121211112122221211111121212222222221211112222111221212111121111111111111111111111111", "positions_angstrom": [[10.264, 2.8, 5.495], [2.263, 7.018, 7.039], [5.093, 4.888, 12.096], [1.714, 9.332, 15.971], [5.252, 7.245, 13.184], [3.798, 2.827, 8.284], [10.419, 5.594, 7.534], [8.931, 3.667, 6.003], [3.517, 6.931, 6.036], [6.565, 4.854, 11.335], [6.279, 8.917, 10.726], [3.335, 3.735, 9.526], [8.407, 7.775, 12.958], [7.08, 0.845, 10.245], [2.628, 7.058, 8.619], [5.298, 7.05, 7.86], [6.586, 6.3, 8.452], [3.278, 9.134, 16.537], [7.691, 7.498, 8.517], [9.169, 6.619, 10.663], [1.378, 5.684, 6.856], [9.938, 1.78, 11.282], [4.46, 0.615, 12.179], [9.27, 2.519, 10.015], [0.14, 0.432, 10.867], [4.754, 1.205, 6.342], [3.985, 2.627, 6.68], [4.513, 0.348, 10.575], [0.683, 2.596, 11.926], [5.816, 10.239, 8.313], [1.142, 0.468, 6.125], [5.936, 1.289, 12.557], [9.658, 3.0, 8.565], [4.436, 9.745, 13.013], [2.437, 2.69, 6.131], [2.083, 4.807, 9.837], [10.167, 6.987, 8.311], [8.922, 6.446, 12.251], [4.346, 5.02, 9.356], [9.187, 1.488, 15.23], [7.506, 3.908, 5.217], [1.389, 8.717, 10.922], [5.92, 10.24, 9.916], [3.308, 9.922, 7.435], [8.596, 1.679, 12.237], [5.055, 7.336, 6.272], [0.442, 9.602, 9.997], [9.07, 7.536, 9.353], [10.308, 5.893, 12.909], [6.75, 3.292, 11.012], [9.44, 9.04, 9.736], [4.282, 6.213, 12.504], [1.452, 8.335, 6.531], [1.031, 9.946, 8.531], [3.14, 6.076, 9.744], [3.218, 2.841, 10.855], [5.306, 8.948, 6.049], [3.593, 6.851, 11.102], [6.609, 5.754, 9.998], [5.923, 6.235, 5.407], [10.247, 4.506, 8.717], [1.723, 9.815, 7.11], [6.281, 4.722, 5.978], [6.855, 5.044, 7.468], [4.933, 3.802, 6.05], [8.547, 2.899, 7.386], [9.44, 5.187, 6.313], [0.447, 2.175, 7.98], [0.943, 2.064, 6.41], [4.836, 10.209, 7.007], [2.296, 2.613, 12.182], [7.112, 1.823, 11.515], [1.095, 5.436, 15.836], [0.709, 1.388, 17.807], [0.385, 5.827, 24.406], [0.38, 8.268, 24.468], [9.134, 1.881, 24.045], [2.13, 5.876, 22.447], [3.88, 5.826, 24.404], [2.132, 0.628, 22.463], [2.131, 7.122, 24.036], [3.999, 3.371, 19.132], [3.784, 1.97, 20.599], [9.131, 8.601, 22.654], [0.137, 3.079, 17.155], [5.634, 1.88, 24.045], [3.98, 9.882, 20.774], [5.548, 0.718, 20.274], [1.202, 6.744, 18.509], [2.025, 5.959, 20.271], [5.628, 5.88, 22.446], [2.266, 4.504, 18.764], [0.384, 4.463, 22.929], [2.132, 3.346, 22.648], [7.382, 8.269, 24.469], [0.382, 3.025, 24.464], [9.787, -0.01, 18.483], [9.131, 7.124, 24.038], [7.382, -0.148, 20.681], [9.14, 5.135, 18.558], [0.294, 7.345, 20.602], [8.616, 6.961, 15.912], [3.752, 7.105, 20.055], [9.309, 6.027, 20.413], [3.882, 9.715, 22.945], [0.345, -0.565, 20.85], [9.134, 5.876, 22.45], [0.587, 4.958, 17.64], [7.383, 9.716, 22.948], [5.633, 3.351, 22.65], [7.383, 0.583, 24.422], [2.132, 1.878, 24.046], [0.382, 9.715, 22.946], [9.136, 3.346, 22.646], [7.385, 4.463, 22.927], [0.385, 0.581, 24.422], [3.88, 8.267, 24.466], [9.249, 0.755, 20.304], [3.883, 0.581, 24.421], [8.562, 2.378, 19.507], [3.902, 4.702, 20.805], [2.697, 1.788, 18.288], [6.907, 3.275, 16.892], [5.633, 8.605, 22.658], [7.385, 3.026, 24.46], [5.632, 0.632, 22.463], [5.631, 7.123, 24.036], [2.027, 9.724, 18.941], [0.298, 8.674, 18.915], [5.554, 4.956, 18.8], [3.882, 4.462, 22.929], [2.131, 8.601, 22.654], [7.419, 4.79, 20.723], [9.133, 0.627, 22.464], [6.26, 7.841, 18.866], [7.38, 5.828, 24.4], [2.398, 3.664, 13.384], [2.23, 0.671, 20.385], [0.349, 4.769, 20.804], [5.026, 0.086, 18.399], [3.881, 3.024, 24.462], [7.431, 3.796, 18.876], [1.286, 5.198, 13.94], [5.484, 6.101, 20.361], [7.743, 5.295, 12.35], [3.883, 0.854, 16.657], [0.585, 8.69, 16.917], [3.974, 8.719, 18.605], [3.028, 1.24, 12.678], [7.415, 7.8, 19.427], [5.776, 1.756, 15.689], [4.666, 3.024, 17.082], [6.566, 8.828, 12.82], [0.638, 1.77, 19.858], [1.574, 8.919, 14.44], [7.973, 7.865, 15.603], [7.281, 8.774, 15.343], [7.407, 7.315, 20.643], [10.008, 3.49, 14.389], [5.924, 2.517, 19.477], [2.578, 8.567, 12.653], [8.545, 7.989, 18.88], [2.878, 6.3, 13.378], [5.83, 2.697, 16.529], [9.602, 2.488, 14.829], [1.632, 0.509, 16.168]]}, "notes_on_the_results": {"known_limit": "Where our DFT code holds a lanthanide's 4f shell in the core, it uses pslibrary's PAW files with an added f projector. That projector was set by agreement with VASP, so a repeat in VASP isn't wholly independent. "}, "run_times": ["melt and quench of 2 cells with the learned potential PET-MAD, 64 runs (166 atoms): 3,417 to 6,874 s each on 4 vCPUs (AMD EPYC, Intel Xeon).", "r²SCAN relaxation in our DFT code, 124 runs (166 atoms): 164 to 922 s each on 16 vCPUs (AMD EPYC, Intel Xeon).", "HSE06 single point in our DFT code, 4 runs (166 atoms): 474 to 797 s each on 16 vCPUs (AMD EPYC, Intel Xeon)."]}